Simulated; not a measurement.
{"formula": "Y3NiGe3", "space_group": "C2/m", "property": "plasma frequency and Fermi velocity", "method": {"name": "r²SCAN", "program": "The DFT code and BoltzTraP2 26.3.1", "known_error": "In our tests on 28 metals, its plasma frequencies missed the measured ones by 13% in the median and were mostly too high, most of all in the magnets Fe and FeSn, at 1.7 and 2.6 times the measured."}, "notes": ["BoltzTraP2 interpolated the bands from 614 irreducible k-points. The sums over the Fermi surface are at 300 K, without spin–orbit coupling. The plasma frequency is Drude's, unscreened. All electrons are taken to have one mean free path λ, which isn't calculated. Correlations that make electrons heavier are left out."], "values": {"plasma_frequency_eV": 2.34, "rms_fermi_velocity_1e5_m_per_s": 2.97, "resistivity_times_mean_free_path_1e-16_ohm_m2": 28.1, "lowest_plasma_frequency_eV": 2.13, "highest_plasma_frequency_eV": 2.66, "resistivity_times_mean_free_path_along_best_axis_1e-16_ohm_m2": 21.9, "resistivity_times_mean_free_path_along_worst_axis_1e-16_ohm_m2": 33.0}, "structure": {"cell": {"a": 10.538, "b": 4.219, "c": 13.85, "beta": 110.34}, "sites": [["Y", "4i", 0.0328, 0, 0.3831], ["Y", "4i", 0.0977, 0, 0.9211], ["Y", "4i", 0.2468, 0, 0.2297], ["Ni", "4i", 0.2528, 0, 0.6015], ["Ge", "4i", 0.3553, 0, 0.4562], ["Ge", "4i", 0.3736, 0, 0.9223], ["Ge", "4i", 0.4568, 0, 0.7613]], "relaxed_in": "r²SCAN", "starting_structure": "a calculated one from the Alexandria database"}, "ground_state": {"method": "r²SCAN", "program": "dft", "energy_above_hull_meV_per_atom": 6, "magnetic_order": "none"}, "notes_on_the_results": {"notes": ["The plasma frequency is 2.66 eV at 20° from a, 2.18 along b and 2.13 at 20° from the normal to the ab plane, with a root mean square of 2.34. On their own k-mesh, these sums have 0.49 states per eV and atom at the Fermi level.", "The resistivity times λ is 21.9 × 10⁻¹⁶ Ω m² at 17° from a, 32.3 at 17° from the normal to the ab plane and 33.0 along b, with a harmonic mean of 28.1."]}, "run_times": {"this_property": ["r²SCAN single point with band energies, 5 runs (14 atoms, 144 k-points): from 17 s (bands at 82 k-points) to 59 s (bands at 614 k-points) on 16 vCPUs (AMD EPYC), summing to 2.9 min.", "BoltzTraP2, band interpolation and Boltzmann transport, 3 runs (14 atoms, 8 bands): from 3 s (82 irreducible k-points) to 4 s (614 irreducible k-points) on 4 vCPUs (AMD EPYC), summing to 10 s.", "Together these used 47 vCPU-minutes."]}}